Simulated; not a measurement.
{"formula": "GaAlSb2", "space_group": "P-4m2", "property": "barrier to an ion's migration", "of": {"ion": "Sb", "charge": -3, "mechanism": "vacancy", "path": "the easiest"}, "method": {"name": "r²SCAN+rVV10 in a supercell, on paths from nudged elastic bands in the learned potential PET-MAD", "program": "The DFT code, with UPET 0.3.1 and ASE 3.30 for the paths", "known_error": "Ions with a charge of over 2, whose supercells err more, weren't tested against measurements, but plain r²SCAN missed 15 measured barriers of other vacancies by 0.12 eV on average."}, "notes": ["The values leave out spin–orbit coupling.", "The remaining notes are on the crystal's structure and ground state.", "Without spin–orbit coupling, a narrow gap in r²SCAN+rVV10 of a compound of Sb, Te, Hg or Tl can be too wide as well as too narrow.", "With spin–orbit coupling a gap in r²SCAN+rVV10 is usually too narrow, so it needn't be nearer the real one than the gap without."], "structure": {"cell": {"a": 4.338, "c": 6.129}, "sites": [["Ga", "1a", 0, 0, 0], ["Al", "1c", 0.5, 0.5, 0.5], ["Sb", "2g", 0, 0.5, 0.2487]], "relaxed_in": "r²SCAN+rVV10", "starting_structure": "an ordered model of a disordered alloy, made by putting other elements into a structure from the Materials Project or the Crystallography Open Database and relaxing it with the learned potential PET-OMat"}, "values": {"barrier_eV": null}, "ground_state": {"method": "r²SCAN+rVV10", "program": "dft", "energy_above_hull_meV_per_atom": 4, "magnetic_order": "none"}, "notes_on_the_results": {"notes": ["No barrier is given, since with the charge of Sb as a simple ion, the vacancy's supercell has no gap left, so either that isn't its charge or the supercell is too small.", "The search ran in the learned potential PET-MAD, in a supercell of 64 atoms that repeats every 12.3 Å, with the crystal's lattice held. The vacancy is made by removing Sb³⁻, against a uniform background charge. A real vacancy may take a lower charge than that.", "Energies are counted from the vacancy's lowest form, and the potential's values, in the same supercell, are in brackets. Those come from structures that the potential relaxed and DFT didn't. The hop calculated in r²SCAN+rVV10 is one of 4.35 Å along ⟨111⟩, with its saddle at 2.80 eV (1.84).", "DFT's steps broke off before they had settled the saddle at 2.80 eV, so that energy is only the last step's, and is no result. The potential's own energies, on structures that it relaxed and DFT didn't, give 1.84 eV in this supercell. Taken as they stand, DFT's give a path in the ab plane at 2.80 eV. That figure comes from a run that broke down, so it is no result.", "In the supercell the potential has 1.84 eV for the saddle that limits its own easiest path, and on the same structures, with no atom moved, a second potential, PET-OMat, has 1.48 eV."]}, "run_times": {"this_property": ["The learned potential PET-MAD, relaxations and nudged elastic bands for a vacancy's hops (63 atoms, at least 4 paths, minima and saddles relaxed again with 319 atoms): 3.3 min on 16 vCPUs (Intel Xeon).", "The learned potential PET-MAD, finite-difference Hessian to precondition DFT's steps, 2 runs (63 atoms): 35 to 57 s each on 4 vCPUs.", "r²SCAN+rVV10 single point, 14 runs (63 atoms, 4 k-points, charged cell): 14 to 26 s each on 16 vCPUs, summing to 4.7 min.", "Together these used 2.2 vCPU-hours."]}}